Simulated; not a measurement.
{"formula": "CdBeS2", "space_group": "I-42d", "property": "orbital make-up of the electronic states", "method": {"name": "r²SCAN, with Löwdin's projections of the states", "program": "our DFT code", "known_error": "In our tests on 61 crystals, our DFT code and VASP agreed within 0.05 eV on a centre and 1 point on a share nine times in ten, but another choice of orbitals often changes a share by 10 to 60% of itself, and typically moves a centre by 0.1 eV, or by 0.3 for an early metal's d and 0.7 for a metal's p."}, "notes": ["Our DFT code projects the states on free atoms' orbitals, made orthogonal by Löwdin's method, and our own script averages over energy, so counts and shares are approximate.", "A shell's centre is the mean energy of the middle 80% of its filled states, over all its element's atoms, and its marks are the means around their 10% and 90% points. Its count includes its share of the bonds, so a formally empty shell has one too.", "In our tests against measurement (in arXiv:1505.05245 and arXiv:2007.11150), r²SCAN put the d states of Zn and Cd 1.6 to 3.2 eV too high.", "Energies are from the valence-band top, and states are counted down to −17 eV. A shell may have gaps between its marks, so its centre is a mean and needn't be a level. Weight in a distant band can pull a mark far out, and the centre too.", "The shares of the highest filled and the lowest empty state are means over any states that are degenerate with them. Those within 0.3 eV can differ, since a flatter band nearby can outweigh that state.", "The remaining notes are on the crystal's structure and ground state.", "The gap in r²SCAN is typically 20 to 30% too narrow, by our tests."], "caution": "Some of these results are doubtful; see the notes after them.", "values": {"filled_shells": {"Cd 4d": {"electrons_per_atom": 10.0, "centre_eV": -7.6, "lower_mark_eV": -7.8, "upper_mark_eV": -7.1}, "S 3p": {"electrons_per_atom": 4.8, "centre_eV": -2.29, "lower_mark_eV": -4.8, "upper_mark_eV": -0.6}}, "shares_within_0.3_eV_of_the_valence_band_top_percent": {"S 3p": 92, "Cd 4d": 4, "the rest": 4}, "shares_within_0.3_eV_of_the_conduction_band_bottom_percent": {"S 3p": 16, "the rest": 84}, "shares_of_the_highest_filled_state_percent": {"S 3p": 94, "Cd 4d": 4, "the rest": 3}, "shares_of_the_lowest_empty_state_percent": {"S 3p": 12, "the rest": 88}}, "structure": {"cell": {"a": 5.47, "c": 10.183}, "sites": [["Cd", "4a", 0, 0, 0], ["Be", "4b", 0, 0, 0.5], ["S", "8d", 0.3137, 0.25, 0.125]], "relaxed_in": "r²SCAN", "starting_structure": "a calculated one from the Alexandria database"}, "ground_state": {"method": "r²SCAN", "program": "our DFT code", "energy_above_hull_meV_per_atom": 36, "magnetic_order": "none"}, "notes_on_the_results": {"notes": ["The rest of the states lies in shells that aren't named, such as most elements' outer s, or in no orbital, as between the atoms. At the conduction-band bottom it is so large that the named shells are a poor description. Most metals' empty p shells aren't projected on, so their neighbours' counts and shares take in part of that weight."]}, "run_times": {"this_property": ["Our DFT code, r²SCAN single point with density of states (8 atoms, 5×5×5 k-mesh, 12×12×12 k-mesh for the density of states): 9 s on 16 vCPUs (AMD EPYC)."]}}